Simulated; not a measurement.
{"formula": "ZrFe12", "space_group": "I4/mmm", "property": "magnetic ground state among collinear orders", "method": {"name": "r²SCAN", "program": "dft", "known_error": "On metals of V to Ni other than oxides and halides in our tests, it told rightly whether a magnet has a net moment or is an antiferromagnet in 82 of 96, made strong magnets' net moments 14% too large on average, and gave moments to 13 of 22 that have no magnetic order. Its competing phases and elements may have used any of our builds. Put on one zero, their energies agreed within 0.13 meV per atom in nine of ten, but about one magnetic run in fifty ended in another state."}, "notes": ["The moments are spins alone, and a site's is that within a sphere whose radius is about 0.4 of its atom's shortest bond.", "A label such as Fe1 counts that element's sites, in the structure's order.", "Moments that are too large can reverse the polarisation's sign, as they do in iron.", "r²SCAN puts the magnetic metals Cr, Fe and Co too low in energy beside many of their compounds, so one that has been made can seem unstable, most of all where that element is among its competing phases.", "In our tests r²SCAN made most magnetic metals' net moments too large, a few by over half. A weak moment can be several times too large, and even a large one may not be real."], "caution": "Some of these results are doubtful; see the notes after them.", "values": {"magnetic_order": "ferrimagnetic", "kind_of_order_is_decided_in_this_method": true, "net_moment_μB_per_formula_unit": 30.0, "magnetisation_T": 2.1, "site_moments_μB": {"Zr": -0.77, "Fe1": 2.58, "Fe2": 2.88, "Fe3": 2.78}, "spin_polarisation_at_fermi_level_percent": -41, "list_of_orders": [{"order": "parallel spins on Fe1, Fe2 and Fe3 with Zr opposed", "energy_meV_per_magnetic_atom": 0}, {"order": "spins opposed in all of the Fe1–Fe1 pairs at 2.38 Å, none of the Fe2–Fe2 pairs at 2.39 Å, half of the Fe1–Fe2 pairs at 2.57 Å and all of the Fe1–Fe1 pairs at 4.18 Å", "energy_meV_per_magnetic_atom": 235}, {"order": "spins opposed in all of the Fe1–Fe1 pairs at 2.38 Å, none of the Fe2–Fe2 pairs at 2.39 Å, half of the Fe1–Fe2 pairs at 2.57 Å and none of the Fe1–Fe1 pairs at 4.18 Å", "energy_meV_per_magnetic_atom": 240}]}, "structure": {"cell": {"a": 8.355, "c": 4.761}, "sites": [["Zr", "2a", 0, 0, 0], ["Fe", "8f", 0.25, 0.25, 0.25], ["Fe", "8i", 0.3572, 0, 0], ["Fe", "8j", 0.2837, 0.5, 0]], "relaxed_in": "r²SCAN", "starting_structure": "a guess, made by putting other elements into a known structure and scaling its cell"}, "ground_state": {"method": "r²SCAN", "program": "dft", "energy_above_hull_meV_per_atom": 51}, "notes_on_the_results": {"notes": ["By their coarse meshes of k-points, the list's energies can be several meV off.", "The polarisation is averaged over about 0.1 eV, and is negative since it favours the minority spin.", "This is the lowest state found from 22 collinear starts. The list's distances and energies, per Fe, are from rougher runs with fewer k-points, on the structure relaxed from parallel spins. With the two compared states relaxed and with the full k-points, the best other state whose large spins aren't parallel lies 218 meV per Fe higher. The list leaves out further states, from +254 up."]}}